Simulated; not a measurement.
{"formula": "AgCd2GaS4", "space_group": "Pmn2_1", "property": "the band gap in LAK, TASK, mTASK or HLE17, semilocal stand-ins for a hybrid", "method": {"name": "a meta-GGA made for gaps, starting from the crystal as relaxed in r²SCAN", "program": "VASP 6.6.1", "settings": {"functional": "mTASK"}, "run_in": "mTASK", "in_general": "Each meta-GGA is self-consistent on the ground state's structure and magnetic order, without spin–orbit coupling. Against measured gaps, our mean signed errors for s–p semiconductors and for insulators over 4.5 eV were: TASK +0.1 and −0.5 eV, mTASK +0.4 and +0.5, LAK −0.2 and −2.4, HLE17 −0.3 and −1.7, and r²SCAN −0.6 and −2.5. All were low for oxides with empty d shells, and TASK averaged −0.7 in oxides and fluorides. VASP gives the levels, and our own scripts find the band edges. Any check in GPAW calls Libxc through a wrapper of our own for LAK and HLE17, and makes some of its PAW files afresh."}, "structure": {"cell": {"a": 8.178, "b": 6.926, "c": 6.631}, "sites": [["Ag", "2a", 0, 0.1596, 0], ["Cd", "4b", 0.2472, 0.3239, 0.496], ["Ga", "2a", 0, 0.8228, 0.4998], ["S", "2a", 0, 0.1338, 0.6146], ["S", "2a", 0, 0.8201, 0.1557], ["S", "4b", 0.2324, 0.6749, 0.6125]], "relaxed_in": "r²SCAN", "starting_structure": "a measured one from the Crystallography Open Database"}, "values": {"band_gap_in_mTASK_in_eV": 2.84, "excess_of_the_least_direct_gap_over_the_band_gap_in_mTASK_in_eV": 0}, "notes_on_the_results": {"notes": ["Band gap in mTASK, by VASP, on the structure that r²SCAN gave: 2.84 eV, direct, at Γ.", "Band gap in r²SCAN itself, by our DFT code in the ground state: 1.59 eV, direct, at Γ."]}, "run_times": {"this_calculation": ["VASP, mTASK ground state and band-edge search (16 atoms, 36 k-points): 13 min on 16 vCPUs (AMD EPYC)."]}}